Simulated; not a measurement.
{"formula": "ZnInGaTeS3", "space_group": "P1", "property": "Seebeck coefficient against doping and temperature", "of": {"carriers": "holes"}, "method": {"name": "Boltzmann equation at a constant relaxation time, on r²SCAN's bands with spin–orbit coupling and without rVV10", "program": "The DFT code and BoltzTraP2 26.3.1", "known_error": "In our only tests with gaps over 1 eV in r²SCAN, on three oxides and TiCoSb, whose gaps reach 2.2 eV, it fell short of all 14 measured coefficients, typically by a third."}, "notes": ["BoltzTraP2 interpolated the bands from 653 k-points that symmetry leaves distinct, and misses further points near the edges by about 1 meV.", "Each mass is that of one parabolic band with as many holes and the same conductivity or Seebeck coefficient.", "The values without an axis are for grains of all orientations side by side. In so low a symmetry the axes are the conductivity's principal ones, which are found anew at each doping and temperature.", "While one sign of carrier conducts, the coefficient depends on how the relaxation time changes with energy, and not on its length. The second set of values has scattering in proportion to the density of states, which in doped crystals missed measurements by more, nearly always falling short, and sometimes had the wrong sign.", "The highest power factor is sought among the dopings of 10¹⁷ to 10²¹ per cm³ that give the coefficient the carriers' own sign, and leave the Fermi level within 0.5 eV of the gap.", "Doping only moves the Fermi level in the static crystal's bands, which is crude at 10²¹ per cm³. Phonon drag and polarons are left out, and whether the crystal can be so doped or so heated isn't calculated.", "The remaining notes are on the crystal's structure and ground state.", "The gap in r²SCAN+rVV10 is typically 20 to 30% too narrow, by our tests."], "structure": {"cell": {"a": 5.664, "b": 5.676, "c": 6.558, "alpha": 113.24, "beta": 113.09, "gamma": 92.3}, "sites": [["Zn", "1a", 0, 0, 0], ["In", "1a", 0.4849, 0.5231, 0.0073], ["Ga", "1a", 0.2627, 0.7867, 0.5229], ["Te", "1a", 0.8796, 0.3762, 0.3075], ["S", "1a", 0.116, 0.1196, 0.7438], ["S", "1a", 0.3606, 0.9047, 0.2647], ["S", "1a", 0.6156, 0.6595, 0.743]], "relaxed_in": "r²SCAN+rVV10", "starting_structure": "a calculated one from the Open Quantum Materials Database"}, "values": {"net_doping_per_cm3": [1e+18, 1e+19, 1e+20, 1e+21], "seebeck_coefficient_microvolt_per_K": {"300 K": [559, 365, 200, 78], "600 K": [692, 494, 301, 129], "900 K": [745, 547, 350, 162]}, "seebeck_coefficient_with_scattering_by_density_of_states_microvolt_per_K": {"300 K": [433, 240, 83, 35], "600 K": [576, 379, 193, 64], "900 K": [655, 457, 264, 100]}, "seebeck_coefficient_by_axis_microvolt_per_K": {"best conducting": {"300 K": [553, 360, 193, 72], "600 K": [681, 484, 291, 118], "900 K": [732, 534, 337, 148]}, "second": {"300 K": [578, 384, 220, 87], "600 K": [711, 513, 320, 144], "900 K": [764, 566, 369, 180]}, "third": {"300 K": [580, 389, 236, 108], "600 K": [742, 544, 352, 172], "900 K": [798, 600, 403, 211]}}, "conductivity_over_relaxation_time_1e18_per_ohm_m_s": {"300 K": [0.035, 0.34, 3.0, 22], "600 K": [0.024, 0.24, 2.3, 19], "900 K": [0.019, 0.18, 1.8, 16]}, "conductivity_over_relaxation_time_by_axis_1e18_per_ohm_m_s": {"best conducting": {"300 K": [0.081, 0.8, 7.0, 47], "600 K": [0.053, 0.52, 5.0, 39], "900 K": [0.038, 0.38, 3.7, 31]}, "second": {"300 K": [0.018, 0.17, 1.6, 14], "600 K": [0.014, 0.14, 1.4, 13], "900 K": [0.012, 0.12, 1.2, 11]}, "third": {"300 K": [0.0053, 0.052, 0.47, 5.2], "600 K": [0.005, 0.05, 0.5, 5.1], "900 K": [0.0049, 0.049, 0.49, 4.9]}}, "fermi_level_below_the_valence_band_top_eV": {"300 K": [-0.09, -0.03, 0.04, 0.15], "600 K": [-0.27, -0.15, -0.03, 0.12], "900 K": [-0.48, -0.3, -0.12, 0.09]}, "conductivity_mass_in_electron_masses": {"300 K": [0.81, 0.83, 0.93, 1.3], "600 K": [1.2, 1.2, 1.2, 1.5], "900 K": [1.5, 1.5, 1.6, 1.8]}, "seebeck_mass_in_electron_masses": {"300 K": [1.7, 1.7, 2.1, 2.7], "600 K": [2.3, 2.3, 2.4, 2.5], "900 K": [2.3, 2.3, 2.3, 2.3]}, "highest_power_factor_over_relaxation_time_1e10_W_per_m_K2_s": {"300 K": 16, "600 K": 33, "900 K": 41}, "doping_at_that_power_factor_per_cm3": {"300 K": 4e+20, "600 K": 6e+20, "900 K": 8e+20}, "seebeck_coefficient_at_that_power_factor_microvolt_per_K": {"300 K": 121, "600 K": 164, "900 K": 180}, "gap_of_these_bands_eV": 1.89}, "ground_state": {"method": "r²SCAN+rVV10", "program": "dft", "energy_above_hull_meV_per_atom": 49, "magnetic_order": "none"}, "notes_on_the_results": {"notes": ["The bands have a gap of 1.89 eV, against a gap of 1.94 eV without spin–orbit coupling.", "Within 0.3 eV of their top, the valence bands have maxima at Γ (one valley), at the zone-boundary point k = (0.5, 0.5, −0.5) (one valley, in one spin–orbit branch, 0.20 eV lower) and at Γ (one valley, 0.27 eV lower). Here k is in the reciprocal axes of the conventional cell. Valleys with a barrier of under 15 meV between them count as one. Where the coupling parts the spins, a valley that is named for a point may lie beside it."]}, "run_times": {"this_property": ["r²SCAN single point (7 atoms, 4×4×4 k-mesh): 15 s on 4 vCPUs (AMD EPYC).", "r²SCAN single point (7 atoms, 294 k-points): 17 s on 16 vCPUs (AMD EPYC).", "r²SCAN single point with band energies (7 atoms, 4×4×4 k-mesh, bands at 202 k-points): 14 s on 16 vCPUs (AMD EPYC).", "r²SCAN single point with band energies (7 atoms, 4×4×4 k-mesh, bands at 22 k-points): 14 s on 4 vCPUs (AMD EPYC).", "r²SCAN+SOC single point with band energies, 3 runs (7 atoms, 4×4×4 k-mesh): from 35 s (bands at 238 k-points) to 93 s (bands at 299 k-points) on 16 vCPUs (Intel Xeon), summing to 2.8 min.", "BoltzTraP2, band interpolation and Boltzmann transport (7 atoms, 12 bands, 653 irreducible k-points): 13 s on 4 vCPUs (AMD EPYC).", "BoltzTraP2, band interpolation and search for valleys (7 atoms, 12 bands, 653 irreducible k-points): 12 s on 4 vCPUs (AMD EPYC).", "Together these used 57 vCPU-minutes."]}}